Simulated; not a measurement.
{"formula": "AuNbS2", "space_group": "P6_3/mmc", "property": "plasma frequency and Fermi velocity", "method": {"name": "r²SCAN", "program": "The DFT code and BoltzTraP2 26.3.1", "known_error": "In our tests on 28 metals, its plasma frequencies missed the measured ones by 13% in the median and were mostly too high, most of all in the magnets Fe and FeSn, at 1.7 and 2.6 times the measured."}, "notes": ["BoltzTraP2 interpolated the bands from 1897 irreducible k-points. The sums over the Fermi surface are at 300 K, without spin–orbit coupling. The plasma frequency is Drude's, unscreened. All electrons are taken to have one mean free path λ, which isn't calculated. Correlations that make electrons heavier are left out."], "caution": "Some of these results are doubtful; see the notes after them.", "structure": {"cell": {"a": 3.353, "c": 15.433}, "sites": [["Au", "2a", 0, 0, 0], ["Nb", "2c", "1/3", "2/3", 0.25], ["S", "4e", 0, 0, 0.1503]], "relaxed_in": "r²SCAN", "starting_structure": "a calculated one from the Open Quantum Materials Database"}, "values": {"plasma_frequency_eV": 0.47, "rms_fermi_velocity_1e5_m_per_s": 2.18, "resistivity_times_mean_free_path_1e-16_ohm_m2": 533, "lowest_plasma_frequency_eV": 0.47, "highest_plasma_frequency_eV": 0.48, "resistivity_times_mean_free_path_along_best_axis_1e-16_ohm_m2": 482, "resistivity_times_mean_free_path_along_worst_axis_1e-16_ohm_m2": 678}, "ground_state": {"method": "r²SCAN", "program": "dft", "energy_above_hull_meV_per_atom": 0, "magnetic_order": "none"}, "notes_on_the_results": {"notes": ["The plasma frequency is 0.48 eV in the ab plane and 0.47 along c, with a root mean square of 0.47. On their own k-mesh, these sums have 0.034 states per eV and atom at the Fermi level.", "The resistivity times λ is 482 × 10⁻¹⁶ Ω m² in the ab plane and 678 along c, with a harmonic mean of 533.", "In this method it has few carriers, whose number rests on a slight overlap of the bands, so these figures are only rough.", "The remaining notes are on the crystal's structure and ground state.", "The ground state's bands, in r²SCAN, touch or overlap only slightly, and that functional can close a real gap."]}, "run_times": {"this_property": ["r²SCAN single point with band energies, 2 runs (8 atoms, 432 k-points): 8 s (bands at 48 k-points) and 14 s (bands at 132 k-points) on 4 vCPUs (AMD EPYC).", "r²SCAN single point with band energies, 8 runs (8 atoms, 432 k-points): from 7 s (bands at 320 k-points) to 17 s (bands at 949 k-points) on 16 vCPUs (AMD EPYC), summing to 81 s.", "BoltzTraP2, band interpolation and Boltzmann transport, 5 runs (8 atoms, 3 bands): from 3 s (48 irreducible k-points) to 39 s (1,897 irreducible k-points) on 4 vCPUs (AMD EPYC), summing to 59 s.", "Together these used 27 vCPU-minutes."]}}